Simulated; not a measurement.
{"formula": "C12H9BrN4O", "space_group": "P-1", "property": "refractive index and optical absorption", "method": {"name": "r²SCAN+rVV10 by independent particles, moved to HSE06's gap, without excitons, local fields, phonons or spin–orbit coupling", "program": "dft", "known_error": "In our tests on three crystals of molecules or rare-gas atoms the refractive index was 6 to 9% too high, partly because their relaxed cells are denser than the measured ones."}, "notes": ["Local fields, which are strong in a molecule or a molecular ion, would lower the index most along its bonds, and can halve the birefringence, though they hardly changed a carbonate's.", "The onsets rest on HSE06's gap, which is too narrow in such crystals, and leave out excitons, which lower a real edge and so take back much of that error, or reverse it. In our two tests, that gap lay 0.3 and 0.4 eV above the measured edge of absorption.", "Coordinates of k are in the reciprocal axes of the conventional cell.", "The remaining notes are on the crystal's structure and ground state.", "In a crystal of molecules, the gap in r²SCAN+rVV10 was typically 35 to 45% narrower than by G₀W₀ in our tests."], "caution": "The crystal's structure or ground state is in some doubt; see the notes after the results.", "values": {"refractive_index_at_long_wavelengths": 1.91, "electronic_permittivity": 3.73, "refractive_index_at_589_nm": 2.01, "refractive_index_at_589_nm_by_polarisation": {"at 30° from b": 1.55, "at 28° from a": 1.98, "at 36° from c": 2.51}, "birefringence_at_long_wavelengths": 0.748, "birefringence_at_589_nm": 0.961, "abbe_number": 9.4, "onset_of_direct_absorption_at_1_per_μm_eV": 3.15, "onset_above_band_gap_eV": 0.05, "onset_of_direct_absorption_at_10_per_μm_eV": 3.21, "direct_absorption_at_589_nm_per_μm": 0, "efficiency_of_an_ideal_solar_cell_0.5_μm_thick_by_direct_absorption_percent": 3.1}, "structure": {"cell": {"a": 5.796, "b": 7.73, "c": 12.692, "alpha": 91.5, "beta": 83.13, "gamma": 78.4}, "sites": [["C", "2i", 0.0332, 0.0171, 0.2734], ["C", "2i", -0.0316, 0.4845, 0.2898], ["C", "2i", 0.0852, 0.9281, 0.3639], ["C", "2i", 0.1722, 0.1303, 0.0991], ["C", "2i", 0.2151, 0.0379, 0.1948], ["C", "2i", 0.1642, 0.4123, 0.3397], ["C", "2i", 0.2134, 0.5724, 0.158], ["C", "2i", 0.248, 0.6684, 0.0585], ["C", "2i", 0.3214, 0.8618, 0.3762], ["C", "2i", 0.4512, 0.97, 0.2094], ["C", "2i", 0.4102, 0.4955, 0.2066], ["C", "2i", 0.5051, 0.8814, 0.2995], ["H", "2i", 0.1096, 0.302, 0.9448], ["H", "2i", 0.0557, 0.087, 0.575], ["H", "2i", 0.2101, 0.5238, 0.6763], ["H", "2i", 0.1492, 0.9249, 0.7357], ["H", "2i", 0.1416, 0.3487, 0.4144], ["H", "2i", 0.3291, 0.1523, 0.0488], ["H", "2i", 0.3127, 0.1724, 0.69], ["H", "2i", 0.412, 0.5004, 0.8295], ["H", "2i", 0.4071, 0.0106, 0.8505], ["O", "2i", 0.4425, 0.6951, 0.0222], ["N", "2i", -0.0073, 0.5654, 0.1991], ["N", "2i", 0.0384, 0.8131, 0.9251], ["N", "2i", 0.0434, 0.7232, 0.0156], ["N", "2i", 0.3854, 0.4163, 0.2981], ["Br", "2i", 0.3984, 0.7467, 0.5013]], "relaxed_in": "r²SCAN+rVV10", "starting_structure": "a measured one from the Crystallography Open Database"}, "ground_state": {"method": "r²SCAN+rVV10", "program": "dft", "energy_above_hull_meV_per_atom": 319, "magnetic_order": "none"}, "notes_on_the_results": {"notes": ["Every transition is moved up by 0.77 eV, which makes the least direct gap 3.15 eV, as in HSE06. The band gap in HSE06 is 3.10 eV, and without phonons nothing is absorbed between the two.", "The transition across r²SCAN+rVV10's least direct gap, at a point near k = (0.46, 0.33, 0.08), is weak: its Kane energy 2|p|²/m is 0.55 eV, as a mean over polarisations. The first transition at that point whose mean Kane energy is 1 eV or more lies 0.58 eV higher. But absorption is strong just above that gap, so the transition across the least direct gap doesn't describe the edge.", "Some polarisation reaches 1 per μm at 3.15 eV, and at 3.78 eV all of them do, a spread of 0.64 eV. The first polarisation lies at 40° from c and the last at 46° from a, 90° apart.", "Up to 10 eV, the mean ε₂, smoothed by 0.1 eV, has 7 peaks, of which the lowest in energy and the most prominent are 4.0 at 3.4 eV, 4.4 at 4.0 eV, 2.9 at 5.0 eV and 2.8 at 6.2 eV.", "The mean indices, the absorption, its onsets and the efficiency are from n and k averaged over the three principal polarisations, whose permittivities are the eigenvalues of the complex tensor. The electronic permittivity is the mean of those eigenvalues in the static limit, and so needn't be the mean index squared.", "Sunlight (AM1.5G) offers 1.4 mA/cm² above the band gap of 3.10 eV, of which a film 500 nm thick on a mirror, with no reflection at its front, absorbs 1.2. With only the radiative loss of a perfect absorber with that gap, a film's efficiency would be 3.1%.", "The remaining notes are on the crystal's structure and ground state.", "The crystal's relaxation moved far from the starting structure.", "Its volume ends 7% smaller and its cell's c ends 10% shorter than in the measured structure from which it began. The calculation leaves out thermal and zero-point expansion."]}, "run_times": {"this_property": ["HSE06 single point with band energies (54 atoms, 18 k-points, bands at 9 k-points): 20 s on 32 vCPUs (AMD EPYC).", "r²SCAN+rVV10 single point with independent-particle optics (54 atoms, 32 k-points, 223 bands, k·p interpolation between the k-points): 64 s on 16 vCPUs (Intel Xeon).", "r²SCAN+rVV10 single point with independent-particle optics (54 atoms, 32 k-points, 1 k-point for the optics, 71 empty bands): 18 s on 16 vCPUs (AMD EPYC).", "Together these used 33 vCPU-minutes."]}}